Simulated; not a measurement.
{"formula": "Ti3Zn", "space_group": "I4/mmm", "property": "orbital make-up of the electronic states", "method": {"name": "r²SCAN, with Löwdin's projections of the states", "program": "our DFT code", "known_error": "In our tests on 61 crystals, our DFT code and VASP agreed within 0.05 eV on a centre and 1 point on a share nine times in ten, but another choice of orbitals often changes a share by 10 to 60% of itself, and typically moves a centre by 0.1 eV, or by 0.3 for an early metal's d and 0.7 for a metal's p."}, "notes": ["Our DFT code projects the states on free atoms' orbitals, made orthogonal by Löwdin's method, and our own script averages over energy, so counts and shares are approximate.", "A shell's centre is the mean energy of the middle 80% of its filled states, over all its element's atoms, and its marks are the means around their 10% and 90% points. Its count includes its share of the bonds, so a formally empty shell has one too.", "In our tests against measurement (in arXiv:1505.05245 and arXiv:2007.11150), r²SCAN put the d states of Zn and Cd 1.6 to 3.2 eV too high.", "Energies are from the Fermi level, and states are counted down to −17 eV. A shell may have gaps between its marks, so its centre is a mean and needn't be a level. Weight in a distant band can pull a mark far out, and the centre too.", "Densities of states are of both spins, and are converged to about 5%, except beside narrow peaks and in dips. Those at the Fermi level are averaged over about 0.1 eV, so beside a steep edge they take in its tail.", "The rest of the states lies in shells that aren't named, such as most elements' outer s, or in no orbital, as between the atoms. Most metals' empty p shells aren't projected on, so their neighbours' counts and shares take in part of that weight."], "caution": "The crystal's structure or ground state is in some doubt; see the notes after the results.", "structure": {"cell": {"a": 3.928, "c": 8.397}, "sites": [["Ti", "2a", 0, 0, 0], ["Ti", "4d", 0, 0.5, 0.25], ["Zn", "2b", 0, 0, 0.5]], "relaxed_in": "r²SCAN", "starting_structure": "a calculated one from the Open Quantum Materials Database"}, "values": {"filled_shells": {"Ti 3d": {"electrons_per_atom": 3.1, "centre_eV": -1.05, "lower_mark_eV": -3.0, "upper_mark_eV": -0.2}, "Zn 3d": {"electrons_per_atom": 9.9, "centre_eV": -6.92, "lower_mark_eV": -7.0, "upper_mark_eV": -6.8}}, "states_at_the_fermi_level_per_eV_per_atom": 0.87, "mean_states_per_eV_per_atom_in_ranges_from_the_fermi_level": {"−1.5 to 0 eV": 1.32, "−0.3 to 0 eV": 1.3, "0 to 0.3 eV": 0.63, "0 to 1.5 eV": 0.97}, "shares_at_the_fermi_level_percent": {"Ti 3d": 84, "the rest": 16}, "states_at_the_fermi_level_per_eV_per_atom_of_its_element": {"Ti 3d": 0.97, "Zn 3d": 0.017}}, "ground_state": {"method": "r²SCAN", "program": "our DFT code", "energy_above_hull_meV_per_atom": 28, "magnetic_order": "antiferromagnetic"}, "notes_on_the_results": {"notes": ["Within 1.5 eV of the Fermi level the density of states, per eV and atom and averaged over about 0.1 eV, is highest (2.01) at −0.90 eV. It stays above half of that from −1.23 to −0.03 eV. Within 1.5 eV of the Fermi level it is lowest (0.57) at +0.25 eV.", "The remaining notes are on the crystal's structure and ground state.", "Another structure of this formula, one built by analogy with a form of Ti₃Hg, in space group Pm-3n, lies 18 meV per atom below the crystal.", "DFT often gives a metal weak moments that the real one lacks, so this one's may not be real.", "In its magnetic order, a distortion strains the crystal by up to 0.8% and shifts atoms by up to 0.01 Å, which is averaged out in the structure that is given."]}, "run_times": {"this_property": ["Our DFT code, r²SCAN single point with density of states (8 atoms, 10×10×10 k-mesh, 18×18×18 k-mesh for the density of states, spin-polarised): 90 s on 16 vCPUs (AMD EPYC)."]}}